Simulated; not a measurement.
{"material": "amorphous Al₅₁Ge₂₈Zr₂₁ oxide", "family": "optical oxide films and glasses", "design": {"base": "Al", "second": "Zr", "second_percent": 21, "third": "Ge", "third_percent": 28, "fourth": null, "fourth_percent": 0}, "nominal_atomic_percent": {"Al": 18.58, "Ge": 10.2, "O": 63.57, "Zr": 7.65}, "method": "One cell of this glass, which learned potentials quenched from the melt and DFT then relaxed. One cell's values scatter about the glass's. Springs kept the hot anions from pairing. So fast a quench leaves more disorder than a real glass has, and the composition may really crystallise or unmix. VASP then calculated the cells in r²SCAN+rVV10 at one k-point, without spin. A cell counts as relaxed if no force is over 0.15 eV/Å. A learned potential proposes how the ions follow a strain or a field, and directions in which it slides are pinned. That can leave one cell's modulus a fifth too high. The moduli are Voigt's averages, an upper bound. Neighbours are counted within 1.32 times the cation's usual distance to its three nearest anions, and their means are over the cations. The mean bond length averages each kind of bond's median. The formation energy is from the elements' crystals and molecules, whose runs had their own cutoff and k-meshes, with no correction. The electrons' responses are plain r²SCAN's. The spectrum is of independent electrons on a finer mesh, with the empty bands raised by HSE06's shift. Tauc's line is fitted where α is 30,000 to 200,000 per cm, and no gap is given where it ends well below the cells' lowest transitions. The index is at 633 nm, from ε∞ in a finite field, with that spectrum's dispersion.", "check_against_measurements": {"summary": "Against measurements on dense films and bulk glasses of oxides and oxynitrides, this method's mean error, and its root-mean-square error in a change, were: density 1% low and 5% (45 cases); Young's modulus 18% low and 21% (29 cases); index 1% high and 3% (34 cases); dielectric constant κ 3% low and 37% (76 cases); Tauc gap 13% low and 23% (31 cases, and 1 with no value). Over amorphous materials of all sorts, they were 1% high and 2% for 50 bond lengths, and 1% high and 13% for 53 coordination numbers. No formation energy or thermal conductivity was compared.", "properties": {"density": {"bar": "met", "least_change_taken_as_resolved": "12%"}, "Young's modulus": {"bar": "missed, with an error in a change of 21% (23% among films), against a bar of 11% and 64% for predicting no change", "least_change_taken_as_resolved": "26%"}, "refractive index": {"bar": "missed, with an error in a change of 4.1% among films, against a bar of 3.5% and 19% for predicting no change", "least_change_taken_as_resolved": "7%"}, "dielectric constant κ": {"bar": "missed, with an error in a change of 37% (45% among films), against a bar of 15% and 90% for predicting no change", "least_change_taken_as_resolved": "57%"}, "Tauc gap": {"bar": "missed, with an error in a change of 23%, against a bar of 9% and 39% for predicting no change", "least_change_taken_as_resolved": "26%"}, "mean bond length": {"bar": "missed, with an error in a change of 2.7% among films, against a bar of 2% and 22% for predicting no change", "least_change_taken_as_resolved": "4%"}, "mean coordination number": {"bar": "missed, with an error in a change of 13% (15% among films), against a bar of 10% and 69% for predicting no change", "least_change_taken_as_resolved": "17%"}}}, "atoms_in_the_cell": {"Al": 18, "Ge": 10, "O": 61, "Zr": 7}, "density_g_per_cm3": 4.117, "youngs_modulus_gpa": 119.534, "mean_coordination": 5.114, "mean_bond_length_angstrom": 1.902, "formation_energy_ev_per_atom": -2.848, "static_dielectric_constant": 11.312, "refractive_index": 1.814, "tauc_gap_ev": 5.333, "bulk_modulus_gpa": 97.544, "shear_modulus_gpa": 46.125, "electronic_dielectric_constant": 3.219, "hse06_gap_between_levels_at_gamma_ev": 5.205, "failures": [], "structure_from_the_learned_potential": {"cubic_cell_side_angstrom": 10.436, "positions_angstrom": {"Al": [[9.232, 8.994, 5.713], [8.351, 0.093, 8.417], [8.131, 8.007, 3.196], [8.226, 8.691, 0.388], [4.353, 6.293, 8.266], [7.249, 6.288, 5.282], [1.447, 0.175, 6.839], [9.378, 5.881, 9.796], [5.69, 2.969, 2.64], [9.326, 2.862, 9.419], [5.695, 1.775, 6.765], [5.191, 7.319, 3.35], [3.724, 4.162, 0.557], [2.406, 9.42, 1.343], [8.62, 1.057, 1.479], [2.909, 5.327, 3.454], [0.173, 3.295, 6.411], [0.277, 10.008, 9.853]], "Ge": [[2.23, 2.617, 8.764], [2.235, 5.181, 6.67], [0.207, 1.215, 4.431], [0.484, 6.61, 2.008], [1.032, 7.706, 8.24], [6.416, 9.35, 5.243], [8.019, 3.265, 4.717], [3.512, 7.037, 0.811], [4.52, 4.25, 5.367], [9.754, 6.341, 6.472]], "O": [[3.209, 8.64, 10.359], [2.543, 1.037, 8.135], [1.992, 9.215, 7.954], [5.928, 3.087, 8.129], [3.685, 3.115, 9.519], [6.095, 5.901, 8.415], [8.022, 9.501, 6.969], [7.242, 2.494, 6.093], [4.532, 3.949, 3.566], [6.11, 4.928, 5.712], [9.783, 0.981, 2.839], [2.805, 10.286, 5.672], [1.444, 0.247, 0.592], [8.118, 6.331, 7.175], [7.353, 3.18, 3.157], [10.405, 6.144, 8.323], [7.308, 9.417, 9.414], [2.419, 6.696, 7.621], [6.895, 1.098, 1.167], [1.159, 5.671, 3.273], [9.278, 10.134, 0.463], [9.412, 2.478, 0.805], [3.391, 10.116, 2.563], [9.356, 3.281, 7.601], [4.374, 2.506, 5.797], [6.352, 7.763, 6.041], [1.021, 1.776, 6.072], [3.987, 5.01, 7.05], [8.436, 4.831, 5.409], [4.875, 7.784, 1.654], [7.285, 8.916, 1.854], [1.695, 1.619, 3.504], [8.958, 7.275, 5.012], [7.93, 1.659, 9.129], [0.022, 7.992, 6.74], [2.685, 4.468, 5.072], [0.083, 10.125, 5.344], [8.207, 7.188, 9.909], [8.406, 4.434, 9.49], [1.63, 3.753, 7.555], [4.636, 0.339, 0.112], [0.502, 5.142, 5.959], [3.724, 5.867, 9.893], [5.32, 3.362, 0.946], [1.923, 7.72, 1.713], [5.404, 9.025, 3.82], [0.078, 5.62, 0.653], [5.255, 1.309, 3.12], [3.99, 6.486, 4.217], [9.728, 2.761, 4.8], [0.424, 8.264, 9.79], [10.151, 0.173, 8.301], [4.823, 8.093, 8.289], [8.004, 9.428, 4.382], [6.88, 6.76, 3.577], [3.455, 5.51, 1.756], [2.406, 3.256, 1.378], [5.602, 0.335, 5.687], [0.748, 2.555, 9.702], [5.363, 0.696, 8.187], [9.549, 7.705, 2.199]], "Zr": [[5.478, 10.1, 1.921], [6.907, 7.759, 8.195], [3.546, 0.948, 4.337], [0.922, 2.106, 1.461], [7.395, 4.279, 7.575], [3.878, 9.85, 8.78], [5.874, 1.91, 9.873]]}}, "structure_relaxed_by_dft": {"cubic_cell_side_angstrom": 10.447, "positions_angstrom": {"Al": [[9.254, 9.001, 5.716], [8.362, 0.092, 8.422], [8.145, 8.008, 3.203], [8.227, 8.695, 0.383], [4.349, 6.297, 8.273], [7.243, 6.3, 5.289], [1.46, 0.175, 6.844], [9.388, 5.884, 9.801], [5.696, 2.977, 2.64], [9.334, 2.859, 9.43], [5.707, 1.784, 6.778], [5.182, 7.343, 3.36], [3.737, 4.178, 0.556], [2.404, 9.433, 1.349], [8.633, 1.046, 1.484], [2.92, 5.323, 3.455], [0.178, 3.294, 6.424], [0.275, 10.019, 9.871]], "Ge": [[2.234, 2.627, 8.785], [2.235, 5.184, 6.667], [0.213, 1.22, 4.439], [0.486, 6.603, 2.006], [1.022, 7.709, 8.244], [6.438, 9.37, 5.252], [8.03, 3.279, 4.723], [3.508, 7.05, 0.81], [4.526, 4.254, 5.376], [9.751, 6.335, 6.459]], "O": [[3.205, 8.657, 10.368], [2.531, 1.037, 8.162], [1.99, 9.219, 7.953], [5.943, 3.088, 8.145], [3.697, 3.126, 9.53], [6.092, 5.906, 8.43], [8.044, 9.501, 6.978], [7.251, 2.511, 6.1], [4.541, 3.959, 3.568], [6.121, 4.935, 5.722], [9.792, 0.987, 2.848], [2.835, 10.297, 5.697], [1.433, 0.249, 0.604], [8.11, 6.344, 7.171], [7.36, 3.194, 3.161], [10.394, 6.149, 8.32], [7.313, 9.426, 9.416], [2.415, 6.69, 7.644], [6.907, 1.093, 1.169], [1.167, 5.654, 3.268], [9.282, 10.134, 0.467], [9.417, 2.467, 0.802], [3.397, 10.128, 2.566], [9.366, 3.287, 7.612], [4.383, 2.508, 5.807], [6.351, 7.776, 6.05], [1.026, 1.776, 6.081], [3.989, 5.014, 7.056], [8.448, 4.855, 5.4], [4.871, 7.808, 1.661], [7.296, 8.916, 1.856], [1.708, 1.611, 3.508], [8.958, 7.287, 5.01], [7.94, 1.652, 9.137], [0.024, 7.987, 6.732], [2.688, 4.465, 5.071], [0.096, 10.132, 5.353], [8.216, 7.192, 9.915], [8.414, 4.435, 9.505], [1.636, 3.752, 7.561], [4.643, 0.339, 0.111], [0.501, 5.135, 5.965], [3.728, 5.872, 9.903], [5.334, 3.37, 0.945], [1.918, 7.731, 1.714], [5.406, 9.052, 3.829], [0.092, 5.624, 0.635], [5.263, 1.319, 3.114], [3.987, 6.495, 4.227], [9.736, 2.764, 4.815], [0.415, 8.275, 9.796], [10.159, 0.176, 8.32], [4.822, 8.097, 8.302], [8.025, 9.44, 4.383], [6.871, 6.785, 3.59], [3.474, 5.522, 1.763], [2.428, 3.262, 1.379], [5.636, 0.356, 5.687], [0.747, 2.564, 9.722], [5.354, 0.702, 8.191], [9.557, 7.695, 2.205]], "Zr": [[5.491, 10.113, 1.919], [6.905, 7.769, 8.202], [3.564, 0.938, 4.341], [0.926, 2.121, 1.47], [7.404, 4.291, 7.591], [3.873, 9.86, 8.781], [5.874, 1.912, 9.887]]}}, "run_times": ["melt and quench on the learned potential PET-MAD-S 1.6 (with VASP's single points, to correct its pressure), 6 runs (96 to 99 atoms): 5,191 to 9,229 s each on 4 vCPUs (AMD EPYC).", "r²SCAN+rVV10 relaxation in VASP, 6 runs (96 to 99 atoms): 444 to 2,348 s each on 16 vCPUs (AMD EPYC).", "r²SCAN response to a field in VASP, 4 runs (96 to 99 atoms): 1,039 to 2,196 s each on 16 vCPUs (AMD EPYC, Intel Xeon).", "r²SCAN+rVV10 force constants in VASP, 4 runs (96 to 99 atoms): 866 to 1,300 s each on 16 vCPUs (AMD EPYC).", "r²SCAN+rVV10 elastic constants in VASP, 6 runs (96 to 99 atoms): 1,178 to 1,959 s each on 16 vCPUs (AMD EPYC, Intel Xeon).", "HSE06 levels in VASP, 4 runs (96 to 99 atoms): 134 to 249 s each on 16 vCPUs (AMD EPYC, Intel Xeon).", "r²SCAN optical spectrum in VASP, 4 runs (96 to 99 atoms): 664 to 1,166 s each on 16 vCPUs (AMD EPYC, Intel Xeon)."]}